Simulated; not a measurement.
{"formula": "CsMnS2", "space_group": "C2/c", "property": "Bader charges", "method": {"name": "r²SCAN+rVV10, with Bader's analysis of the density", "program": "our DFT code", "known_error": "In our tests on over 100 crystals, our DFT code's and VASP's mean charges of an element differed by 0.01 e in the median, and by about 0.3 e at most, in perchlorates, where our DFT code's match a calculation with all the electrons."}, "notes": ["A Bader charge is not an oxidation state: in a salt it's usually smaller, and in an alloy it also counts how the atoms share the space.", "Our own script averages the atoms' charges, and gives any maximum of the density on a bond between two like atoms of a non-metal or metalloid to those atoms.", "The remaining notes are on the crystal's structure and ground state.", "Without a U, the gap in r²SCAN+rVV10 of a compound with moments on an open d shell can be several times too narrow.", "r²SCAN+rVV10 can choose the wrong magnetic order, or give one to a crystal that really has none."], "structure": {"cell": {"a": 7.687, "b": 11.629, "c": 5.771, "beta": 111.24}, "sites": [["Cs", "4e", 0, 0.1543, 0.25], ["Mn", "4e", 0, 0.505, 0.25], ["S", "8f", 0.1997, 0.4169, 0.1026]], "relaxed_in": "r²SCAN+rVV10", "starting_structure": "a calculated one, made by putting other elements into a structure from the Materials Project or the Crystallography Open Database and relaxing it with the learned potential PET-OMat"}, "values": {"mean_charges_e": {"Cs": 0.83, "Mn": 1.18, "S": -1.01}, "mean_basin_volumes_Å3": {"Cs": 38.8, "Mn": 12.6, "S": 34.0}}, "ground_state": {"method": "r²SCAN+rVV10", "program": "our DFT code", "energy_above_hull_meV_per_atom": 39, "magnetic_order": "antiferromagnetic"}, "run_times": {"this_property": ["Our DFT code, r²SCAN+rVV10 single point with Bader charges (16 atoms, 90 k-points, spin-polarised): 16 s on 16 vCPUs (AMD EPYC)."]}}